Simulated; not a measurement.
{"material": "amorphous Sn₁₅Ge₁₂Se₇₃", "nominal_atomic_percent": {"Ge": 12.0, "Se": 73.0, "Sn": 15.0}, "how_its_cells_were_made": "A learned potential (a NEP) cooled 6 melts of about 100 atoms (starting temperature 1200 K) at 0.7 K/ps, under 0.3 GPa, and another, PET-MAD, annealed them. VASP, in r²SCAN+rVV10 without spin, then relaxed each glass's atoms and volume at 0 K. The melts were cooled under a load, which was chosen to bring six trial glasses near their measured densities. So fast a quench leaves more disorder than a real glass has, and the composition may really crystallise or unmix.", "cells": 6, "density": {"method": "The volume that VASP's r²SCAN+rVV10 gave after the learned potential's quench.", "known_error": "It was about 4% under the measured density in 32 chalcogenide glasses and films.", "g_per_cm3": 4.57}, "thermal_conductivity": {"method": "Calculated by the harmonic theory of Allen and Feldman, in r²SCAN+rVV10 without spin, by our plane-wave PAW DFT code. That relaxed each cell's atoms again at its volume, to 0.003 eV/Å, and found its force constants by perturbation theory, at 300 eV and Γ. They were interpolated to 4×4×4 wavevectors, with the long-ranged forces of the Born charges. A mode's diffusivity sums its couplings to the others by the heat flux, and we gave that sum's delta function a Gaussian's standard deviation of 0.35 to 0.37 meV, which is four spacings of the lower half of the modes. The modes have Bose–Einstein statistics, and the structure is frozen at every temperature. Anharmonicity, the long free paths of sound waves, any electrons' heat and a film's interfaces are left out.", "known_error": "It usually reads low, and it failed its check on changes. For about 35 chalcogenide glasses and films at room temperature, it gave a median of about 0.75 of the measured value, and 0.6 to 1.15 for eight in ten. Most bulk selenides read about 0.7, as did Ge₂Sb₂Te₅, the best-measured film, while one laboratory's films and two Te-rich glasses mostly read high. It followed the changes among bulk Ge–Ga–Se glasses, but among like tellurides it did worse than assuming none. Other temperatures are unchecked, and many such glasses soften or crystallise below 600 K.", "numerical_tests": "In tests on about ten chalcogenide cells, another k-point moved the value at 300 K by up to 4%, and the recommended 500 eV by about 1% at most. Leaving out the Born charges' forces lowered it by 2 to 6%. VASP's force constants, with our own sum, gave 7% more in one cell. Twice the atoms moved GeSe₂'s by −1 ± 3%.", "cautions": ["Some of these results are doubtful; see the notes after them."], "at_300_k_w_per_m_k": 0.139, "its_standard_error_over_the_cells": 0.003, "by_cell_at_300_k_w_per_m_k": {"1": 0.134, "2": 0.134, "3": 0.151, "4": 0.132, "5": 0.141, "6": 0.142}, "thermal_diffusivity_at_300_k_mm2_per_s": 0.108, "by_temperature_w_per_m_k": {"100 K": 0.127, "150 K": 0.134, "200 K": 0.137, "250 K": 0.138, "300 K": 0.139, "400 K": 0.14, "500 K": 0.14, "600 K": 0.141}, "notes_on_the_results": {"cautions": ["In cell 6, some interpolated modes away from Γ are imaginary, and are left out."]}}, "minimum_thermal_conductivity": {"method": "Cahill and Pohl's formula, for comparison, with the speeds of sound from Voigt's averages of VASP's r²SCAN+rVV10 elastic constants. For those a learned potential proposed how the ions follow a strain.", "known_error": "It reads high. For about 35 chalcogenides, the value at 300 K was a median 1.3 times the measured one, and 1.1 to 2.1 for eight in ten. Such cells' Young's moduli average about 14% under the measured ones, so the speeds are probably a little low.", "longitudinal_and_transverse_speeds_km_per_s": [2.21, 1.2], "at_300_k_w_per_m_k": 0.26, "at_high_temperature_w_per_m_k": 0.26}, "thermodynamics": {"method": "Our harmonic sums over the same r²SCAN+rVV10 modes of our DFT code, at constant volume.", "known_error": "They weren't checked against measurements. They leave out anharmonicity, expansion, the glass transition and the configurational entropy.", "heat_capacity_j_per_g_k": {"100 K": 0.21, "150 K": 0.248, "200 K": 0.266, "250 K": 0.276, "300 K": 0.282, "400 K": 0.288, "500 K": 0.291, "600 K": 0.293}, "vibrational_entropy_at_300_k_j_per_k_and_mole_of_atoms": 42.3, "zero_point_energy_mev_per_atom": 25.7}, "vibrations": {"method": "Our sums over the same harmonic r²SCAN+rVV10 modes and Allen–Feldman diffusivities of our DFT code, with the cells pooled. A participation ratio is 1 where all atoms share a mode's energy equally.", "known_error": "They weren't checked against measurements. In four cells of various glasses, VASP's wavenumbers agreed within about 5 cm⁻¹ (root mean square). So small a cell describes the lowest band poorly, and overstates a localised mode's participation ratio.", "columns": ["per cent of the modes", "their mean diffusivity in mm²/s", "per cent of the conductivity at 300 K", "their mean participation ratio at Γ", "per cent of the infrared intensity at Γ, by the Born charges of every cell"], "by_wavenumber_per_cm": {"0 to 20": [2.8, 0.434, 12.0, 0.35, 0.3], "20 to 40": [9.1, 0.278, 24.5, 0.47, 1.1], "40 to 60": [11.8, 0.191, 21.8, 0.47, 2.6], "60 to 80": [11.6, 0.148, 16.5, 0.45, 4.2], "80 to 100": [10.6, 0.107, 10.9, 0.4, 4.7], "100 to 120": [7.9, 0.07, 5.2, 0.32, 3.3], "120 to 140": [4.9, 0.039, 1.8, 0.2, 3.5], "140 to 160": [1.2, 0.014, 0.2, 0.06, 2.9], "160 to 180": [4.0, 0.019, 0.7, 0.1, 5.3], "180 to 200": [5.7, 0.017, 0.9, 0.12, 7.9], "200 to 220": [5.2, 0.02, 0.9, 0.11, 14.8], "220 to 240": [6.3, 0.03, 1.7, 0.13, 14.9], "240 to 260": [6.0, 0.022, 1.1, 0.11, 11.0], "260 to 280": [6.8, 0.019, 1.1, 0.1, 10.4], "280 to 300": [4.2, 0.017, 0.6, 0.07, 8.4], "300 to 320": [1.8, 0.009, 0.1, 0.05, 4.5], "320 to 340": [0.2, 0.002, 0.0, 0.04, 0.2]}}, "dielectric_response": {"method": "Perturbation theory in r²SCAN+rVV10 by our DFT code, on one shifted k-point, with the ions' part from the harmonic modes at Γ. One soft mode can dominate that part in a cell, so these are medians over every cell.", "known_error": "These weren't checked against measurements, and defect levels in a quenched cell's gap can inflate them. In 99 chalcogenide cells the electronic constant was a median 6% above that of a method in VASP, and the static one 9%. In cells 2, 3 and 6, the program warned that the k-points may be too few for this response.", "electronic_dielectric_constant": 7.56, "static_dielectric_constant": 12.6, "mean_born_charges_e": {"Ge": 2.47, "Se": -1.0, "Sn": 2.91}}, "run_times": ["r²SCAN+rVV10 relaxation, perturbation theory with a field and Allen–Feldman sums in our DFT code, 6 runs (100 atoms): 1,017 to 1,134 s each on 16 vCPUs (AMD EPYC)."]}